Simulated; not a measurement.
{"formula": "FrMoBr6", "space_group": "C2/c", "property": "orbital make-up of the electronic states", "method": {"name": "r²SCAN+U+rVV10 (U = 2.7 eV on Mo), with Löwdin's projections of the states", "program": "our DFT code", "known_error": "In our tests on eleven compounds of Cr to Ni, VASP's U, which acts on other orbitals than our DFT code's, gave the d states 1 to 9 points more of the valence edge, in one made the lowest empty state another band's, and moved the d states' centre up by up to 0.4 eV and the anion's p down by up to 0.6 in the five where those were compared, while another choice of orbitals often changes a share by 10 to 60% of itself."}, "notes": ["Our DFT code projects the states on free atoms' orbitals, made orthogonal by Löwdin's method, and our own script averages over energy, so counts and shares are approximate.", "A shell's centre is the mean energy of the middle 80% of its filled states, over all its element's atoms, and its marks are the means around their 10% and 90% points. Its count includes its share of the bonds, so a formally empty shell has one too.", "Energies are from the valence-band top, and states are counted down to −17 eV. A shell may have gaps between its marks, so its centre is a mean and needn't be a level. Weight in a distant band can pull a mark far out, and the centre too.", "The U lowers the filled states of the shell that it acts on and raises the empty ones, so these figures depend on its size.", "The shares of the highest filled and the lowest empty state are means over any states that are degenerate with them. Those within 0.3 eV can differ, since a flatter band nearby can outweigh that state.", "The rest of the states lies in shells that aren't named, such as most elements' outer s, or in no orbital, as between the atoms. Most metals' empty p shells aren't projected on, so their neighbours' counts and shares take in part of that weight.", "These states are calculated without spin–orbit coupling, which would split Br 4p.", "The remaining notes are on the crystal's structure and ground state.", "Nearly all the compounds of Fr from which the hull is built are copies of like elements' compounds, so a missing competing phase is likelier than usual.", "r²SCAN+U+rVV10 can choose the wrong magnetic order, or give one to a crystal that really has none."], "caution": "The crystal's structure or ground state is in some doubt; see the notes after the results.", "values": {"filled_shells": {"Mo 4d": {"electrons_per_atom": 4.6, "centre_eV": null, "lower_mark_eV": null, "upper_mark_eV": -1.3}, "Br 4p": {"electrons_per_atom": 5.3, "centre_eV": -1.76, "lower_mark_eV": -3.7, "upper_mark_eV": -0.5}}, "shares_within_0.3_eV_of_the_valence_band_top_percent": {"Br 4p": 85, "Mo 4d": 13, "the rest": 2}, "shares_within_0.3_eV_of_the_conduction_band_bottom_percent": {"Mo 4d": 54, "Br 4p": 44, "the rest": 2}, "shares_of_the_highest_filled_state_percent": {"Br 4p": 76, "Mo 4d": 22, "the rest": 2}, "shares_of_the_lowest_empty_state_percent": {"Mo 4d": 60, "Br 4p": 38, "the rest": 2}, "other_spins_edge_below_the_valence_band_top_eV": 0.27, "other_spins_edge_above_the_conduction_band_bottom_eV": 1.42, "top_and_bottom_have_opposite_spins": false}, "structure": {"cell": {"a": 12.551, "b": 6.532, "c": 12.903, "beta": 101.35}, "sites": [["Fr", "4e", 0, 0.0987, 0.25], ["Mo", "4c", 0.25, 0.25, 0], ["Br", "8f", 0.0767, 0.3976, 0.8981], ["Br", "8f", 0.1502, 0.0666, 0.5376], ["Br", "8f", 0.2127, 0.4174, 0.1653]], "relaxed_in": "r²SCAN+U+rVV10 (U = 2.7 eV on Mo)", "starting_structure": "a guess, made by putting other elements into another crystal's structure, with its cell estimated from like compounds, by learned potentials and a fit to DFT's volumes"}, "ground_state": {"method": "r²SCAN+U+rVV10", "program": "our DFT code", "energy_above_hull_meV_per_atom": 89, "magnetic_order": "ferromagnetic", "kind_of_order_is_decided_in_this_method": false}, "notes_on_the_results": {"notes": ["Part of Mo 4d lies far down, among the s bands, which pull its lower mark down to −7.2 eV, and can pull its centre too, which comes out at −3.38 eV, so neither is given as a value.", "The remaining notes are on the crystal's structure and ground state.", "The magnetic order is undecided, since the lowest states are too close to rank with confidence.", "The gap depends on the order: in r²SCAN+U+rVV10 and on the same k-points, another state, with opposed spins and no net moment, has a gap that is 0.13 eV wider.", "The electrons with a U may settle in several states, and this is the lowest that a search found in this cell.", "The gap in r²SCAN+U+rVV10 may be too narrow, but a U on Mo or W can also open a gap in a crystal that is really a metal."]}, "run_times": {"this_property": ["Our DFT code, r²SCAN+U+rVV10 single point with density of states (16 atoms, 75 k-points, 500-point k-mesh for the density of states, spin-polarised): 3.5 min on 16 vCPUs (Intel Xeon)."]}}